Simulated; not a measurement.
{"formula": "BaBi2O6", "space_group": "P-31m", "property": "relaxed structure and formation energy", "method": {"name": "r²SCAN", "program": "dft", "known_error": "On oxides and halides in our tests, it missed measured formation enthalpies by 0.07 eV per atom and volumes by 1% on average. Its competing phases and elements may have used any of our builds. Put on one zero, their energies agreed within 0.13 meV per atom in nine of ten, but about one magnetic run in fifty ended in another state."}, "notes": ["A learned potential took the relaxation's first steps, and DFT finished it. No distortion of lower symmetry was looked for, except any that an order of spins or orbitals brings, so the crystal may be unstable against one.", "The values with spin–orbit coupling rest on a further run, with no atom moved. All the others leave it out. In our tests on four compounds of Pb, formation energies lay 0.12 eV per atom below measured enthalpies on average without the coupling, and 0.03 below with it.", "The hull is built from a list of measured and predicted phases of these elements, in the same method. Most of those were relaxed by a learned potential and then loosely by DFT, which in a few left the potential's cell as it was.", "Without spin–orbit coupling, which lowers free atoms of Tl, Pb, Bi and Po, the cohesive energy is too high.", "The formation energy is relative to bcc Ba, rhombohedral Bi and O₂ molecules.", "The gap in r²SCAN is typically 20 to 30% too narrow, by our tests."], "values": {"formation_energy_eV_per_atom": -1.497, "energy_above_hull_meV_per_atom": 0, "cohesive_energy_eV_per_atom": 4.12, "band_gap_eV": 1.92, "gap_is_direct": false, "least_direct_gap_eV": 2.0, "density_g_per_cm3": 6.88, "volume_Å3_per_atom": 17.48, "magnetic_order": "none", "formation_energy_with_spin_orbit_eV_per_atom": -1.396, "band_gap_with_spin_orbit_eV": 1.95, "least_direct_gap_with_spin_orbit_eV": 2.01, "dimensions_of_bonding": 3, "is_polar": false, "nearest_neighbours_Å": {"Bi–O": 2.11, "Ba–O": 2.73}, "neighbours": {"Ba": "6 O at 2.73 Å [BaO₆ octahedron, angles 85 to 95°]", "Bi": "6 O at 2.11 Å [BiO₆ octahedron, angles 80 to 98°]", "O": "2 Bi at 2.11 Å (100° apart) and 1 Ba at 2.73 Å"}, "shortest_distances_of_other_pairs_Å": {"Bi–Bi": 3.24}, "lowest_mixture_of_other_formulas": [{"formula": "Ba2Bi2O7", "space_group": "Imma", "share_of_atoms": 0.611, "formation_energy_eV_per_atom": -1.831, "structure_is_by_analogy": true}, {"formula": "BiO2", "space_group": "C2/c", "share_of_atoms": 0.333, "formation_energy_eV_per_atom": -1.1, "structure_is_from": "the Materials Project"}, {"formula": "O2", "space_group": "C2/m", "share_of_atoms": 0.056, "formation_energy_eV_per_atom": -0.028, "structure_is_from": "the Materials Project"}], "energy_above_that_mixture_meV_per_atom": -10}, "measured": ["Measured: band gap 2.6 eV (powder, 295 K, diffuse reflectance).", "Measured: optical gap 1.93 eV (diffuse reflectance).", "Measured: optical gap 2.6 eV (diffuse reflectance)."], "structure": {"cell": {"a": 5.606, "c": 5.779}, "sites": [["Ba", "1a", 0, 0, 0], ["Bi", "2d", "1/3", "2/3", 0.5], ["O", "6k", 0.3805, 0, 0.295]], "relaxed_in": "r²SCAN", "before_relaxation": {"source": "a calculated one, made by putting other elements into a structure from the Materials Project or the Crystallography Open Database and relaxing it with the learned potential PET-OMat", "space_group": "P-31m", "cell": {"a": 5.701, "c": 5.859}, "sites": [["Ba", "1a", 0, 0, 0], ["Bi", "2d", "1/3", "2/3", 0.5], ["O", "6k", 0.3804, 0, 0.2926]]}}, "notes_on_the_results": {"notes": ["Through its 6 O, Ba shares corners with 12 Bi. Through its 6 O, Bi shares edges with 3 Bi, and corners with 6 Ba.", "Learned potentials relaxed some other structures of this formula and put them higher, and DFT didn't calculate them, so one may still be lower. The nearest is in space group Fddd, and is estimated to lie about 30 meV per atom higher.", "The relaxed crystal is itself among the listed phases, one built by analogy with a form of SrBi₂O₆.", "No moments survive from a start with parallel spins.", "The band gap is indirect, from a point near k = (0.15, 0.15, 0.14) to Γ. The least direct gap lies at Γ. Here k is in the reciprocal axes of the conventional cell."]}, "run_times": {"relaxation_and_ground_state": ["r²SCAN single point, 3 runs (9 atoms): from 4 s (4×4×4 k-mesh) to 9 s (7×7×7 k-mesh) on 4 vCPUs, summing to 18 s.", "r²SCAN relaxation (9 atoms, 4×4×4 k-mesh, 6 steps): 9 s on 4 vCPUs (Intel Xeon Gold 6455B).", "r²SCAN single point with band energies, 3 runs (9 atoms, 4×4×4 k-mesh): from 4 s (bands at 27 k-points) to 18 s (bands at 67 k-points) on 4 vCPUs, summing to 31 s.", "r²SCAN+SOC single point with band energies (9 atoms, 4×4×4 k-mesh, bands at 11 k-points): 13 s on 4 vCPUs (Intel Xeon 6975P-C).", "Together these used 4.7 vCPU-minutes."]}}